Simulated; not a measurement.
{"material": "amorphous SiO₂/largely crystalline HfO₂ with an oxide layer of 75% Y and 25% W", "family": "dipole layers between amorphous silica and largely crystalline hafnia", "design": {"dopant": "Y", "codopant": "W", "share": 25}, "added_cations_1e14_per_cm2": {"W": 1.81, "Y": 5.44}, "method": "Learned potentials made this structure. NEP89 quenched the two films, and PET-MAD relaxed them, and then, with every mass set to 25 u, melted the middle of the stack at 5000 K, held it at 3200 K for 4.5 ps, cooled it to 1400 K in 9 ps and then to 100 K, and relaxed it. r²SCAN at 500 eV (PAW, Γ point, dipole correction) then relaxed it for up to 12 steps, towards 0.12 eV/Å. Atoms tagged 0 stayed where the potentials put them, and those tagged 2 moved as one body. The undoped stacks' and crystalline oxides' values were calculated beforehand in the DFT code, with the same PAW files. A threshold shift is the vacuum step of a blank, which is the same stack with a layer of HfO₂, less this stack's.", "check_against_measurements": "This method missed its check: for six elements, differences between mean shifts were 0.32 V off, where 0.25 was allowed and predicting no change gives 0.44. That supports a large change's direction, and not its size. The other quantities are unchecked. No measured shift was compared for W. Measured with Y alone, in other stacks: −0.14 V for 0.1 nm of its oxide, and −0.22 V for 0.7 nm (Zheng et al., IEEE Transactions on Electron Devices, 2022).", "limits": "There is no silicon channel, gate metal or fixed charge, and the layer was put at the interface by hand. The potentials have no explicit long-range electrostatics. PET-MAD's energies favour large dipoles more than r²SCAN's do, so it probably exaggerates differences between layers. The slab's free faces can set its gap. The melt's height is fixed by an assumed volume for each oxide, which the added thickness mostly repeats.", "note": "This is one small glass. Its step scatters from glass to glass by 0.6 to 1.2 V, depending on the layer, so only the mean of many is a prediction. A state's shares are as the DFT code divides it among the atoms, and another division would give other shares.", "zero_of_the_shifts": "The blank only adds HfO₂ to HfO₂, which should shift nothing, yet its vacuum step lies 0.26 ± 0.05 V from that of the stack with no layer, for an unknown cause. So the zero of these shifts is unsure by about that much, and those from the blank were mostly more negative than the measured ones.", "threshold_shift_of_all_cells_V": {"mean": -0.401, "standard_error": 0.072, "cells": 128, "mean_from_the_stack_with_no_layer": -0.137}, "r2SCAN": {"vacuum_step_hafnia_less_silica_eV": -0.987, "slab_gap_eV": 2.501, "highest_filled_state_shares": {"O": 0.93, "Si": 0.01, "Hf": 0.05, "Y": 0.01, "W": 0.0}, "lowest_empty_state_shares": {"O": 0.36, "Si": 0.0, "Hf": 0.05, "Y": 0.0, "W": 0.58}, "threshold_shift_V": -0.867, "largest_force_left_eV_per_angstrom": 0.549, "dopants": {"W": {"effective_coordination_number": 5.0, "oxygen_bond_angstrom": 1.878, "share_of_its_oxygens_on_Si": 0.09, "share_of_its_oxygens_on_Hf": 0.64}, "Y": {"effective_coordination_number": 5.4, "oxygen_bond_angstrom": 2.284, "share_of_its_oxygens_on_Si": 0.48, "share_of_its_oxygens_on_Hf": 0.48}}, "Si_O_Si_bridges": 42, "oxygens_on_one_Si": 12, "O_O_bonds": 0}, "structure_from_the_learned_potentials": {"cell_angstrom": [10.5, 10.5, 29.0], "elements": "O O O O O O O O O O Si O O Si O Si O Si Si Si O O Si O Si Si O O O O O O O O O Si Si Si Si O O O O Si Si Si Si O O O O O O Si O Si Si Si O Si Si O O O Si O O O O O O O Hf O O Hf O O O Hf Hf O Hf O Hf Hf Hf Hf O Hf O O Hf O O O Hf Hf Hf O O O O O O O O O O O O Hf Hf O Hf Hf O O O Hf O O Hf O O O O O Hf O O O O O O Hf O O Hf O O O O Hf O O O O Y Y Y O O O O Y W W Y O Y O O O O O O", "tags": "00000010100110011001011100111000000101111111001101010010101110101011111111121122221111221121212211222221111222121122121111112121212212212211222211111111111111111111111", "positions_angstrom": [[5.554, 1.892, 6.027], [6.562, 4.452, 5.519], [10.26, 9.547, 7.464], [0.335, 1.472, 8.583], [4.855, 10.169, 7.391], [3.696, 0.195, 5.051], [2.725, 1.219, 12.262], [0.95, 10.071, 5.138], [7.92, 5.952, 12.37], [6.982, 8.707, 7.492], [5.445, 3.518, 6.321], [2.436, 5.173, 12.467], [6.946, 1.098, 11.06], [2.313, 3.588, 5.955], [0.058, 5.784, 7.73], [3.617, 7.238, 9.537], [1.407, 0.564, 14.383], [0.138, 5.9, 6.115], [1.889, 1.726, 8.187], [4.521, 8.362, 12.241], [4.656, 7.613, 8.297], [2.132, 7.119, 8.874], [3.011, 4.606, 13.911], [7.751, 3.312, 9.527], [2.177, 0.62, 5.511], [10.296, 10.442, 8.793], [9.701, 9.342, 14.945], [4.606, 1.037, 10.416], [7.036, 3.611, 13.613], [8.821, 9.131, 5.434], [3.919, 3.954, 5.863], [5.776, 3.847, 7.911], [0.394, 7.495, 5.766], [2.238, 0.575, 7.119], [6.264, 9.827, 5.251], [5.77, 0.062, 10.876], [7.304, 8.705, 5.879], [3.353, 1.835, 10.933], [0.826, 6.143, 9.128], [4.664, 4.791, 13.881], [8.857, 0.688, 9.485], [6.458, 5.573, 9.938], [3.69, 8.267, 10.811], [2.755, 4.799, 10.929], [7.601, 5.665, 5.961], [6.919, 4.729, 8.715], [8.181, 1.918, 10.364], [3.609, 8.131, 13.554], [7.612, 5.646, 7.584], [3.864, 5.798, 10.28], [9.173, 5.46, 5.515], [0.336, 8.216, 12.287], [2.057, 3.175, 7.502], [10.387, 9.056, 5.922], [0.172, 9.449, 9.997], [5.102, 0.3, 5.907], [7.504, 7.473, 12.244], [5.566, 8.991, 8.257], [1.446, 4.85, 9.968], [2.706, 1.438, 13.896], [8.286, 2.545, 13.492], [7.103, 7.134, 5.424], [5.817, 7.306, 12.096], [1.957, 2.213, 5.088], [10.039, 8.238, 10.923], [1.336, 4.87, 5.605], [5.97, 9.452, 9.729], [8.397, 8.345, 11.199], [3.663, 3.435, 11.086], [10.24, 6.877, 10.045], [2.451, 1.718, 9.648], [8.751, 2.405, 11.884], [3.193, 0.596, 19.856], [6.889, 1.683, 18.191], [6.759, 7.039, 18.423], [1.429, 7.309, 22.417], [8.464, 6.952, 20.3], [6.671, 4.174, 18.376], [8.428, 5.943, 23.893], [10.179, 4.644, 23.522], [4.931, 2.06, 22.42], [4.931, 5.94, 23.889], [10.211, 0.439, 19.786], [6.822, 9.591, 18.363], [1.285, 8.296, 18.231], [5.169, 8.314, 18.399], [6.677, 9.893, 23.519], [6.682, 4.647, 23.52], [7.82, 5.935, 15.344], [6.639, 5.672, 19.847], [6.677, 8.42, 22.127], [8.502, 9.801, 20.197], [1.428, 2.058, 22.421], [8.62, 3.346, 16.808], [1.428, 8.749, 23.942], [8.427, 0.691, 23.896], [4.808, 3.165, 18.419], [10.354, 5.681, 19.73], [10.177, 9.894, 23.52], [3.18, 3.17, 22.135], [10.179, 3.17, 22.134], [8.426, 8.75, 23.939], [4.932, 3.5, 23.946], [1.438, 7.078, 20.173], [1.497, 4.508, 20.07], [5.014, 1.847, 20.19], [4.962, 7.041, 20.266], [4.925, 0.691, 23.892], [10.179, 8.42, 22.13], [3.179, 8.421, 22.13], [1.656, 9.832, 19.535], [8.428, 7.308, 22.414], [1.462, 3.112, 18.38], [0.256, 4.706, 17.905], [4.928, 7.308, 22.415], [3.18, 4.644, 23.522], [1.41, 1.793, 20.222], [1.43, 5.939, 23.89], [8.64, 4.397, 19.707], [6.697, 0.42, 19.851], [5.15, 5.909, 16.355], [5.326, 9.792, 12.241], [6.141, 4.577, 15.422], [10.134, 7.144, 18.301], [8.43, 3.501, 23.946], [4.743, 9.806, 19.722], [10.176, 5.891, 21.934], [8.285, 1.832, 20.267], [8.429, 2.058, 22.421], [3.24, 1.756, 18.235], [1.428, 3.498, 23.949], [3.171, 0.642, 21.935], [10.081, 9.681, 18.168], [3.179, 5.893, 21.935], [10.174, 0.642, 21.936], [3.174, 5.753, 19.751], [4.928, 8.748, 23.943], [6.676, 0.642, 21.935], [8.462, 8.352, 18.722], [3.248, 7.297, 18.251], [1.426, 0.69, 23.894], [6.68, 5.892, 21.932], [6.682, 3.171, 22.132], [3.177, 9.896, 23.52], [5.43, 2.908, 16.361], [4.862, 9.08, 16.569], [9.674, 2.985, 14.275], [9.958, 2.001, 18.498], [3.654, 7.297, 15.739], [6.148, 4.89, 11.919], [10.066, 1.128, 15.501], [4.866, 4.559, 19.975], [8.14, 8.269, 16.657], [2.281, 5.459, 15.069], [1.783, 8.402, 16.318], [0.094, 4.533, 15.688], [8.24, 2.993, 18.506], [8.677, 7.611, 15.128], [5.776, 0.707, 15.681], [2.546, 3.059, 14.07], [1.115, 8.759, 14.155], [4.082, 0.938, 14.552], [3.168, 4.326, 18.15], [10.292, 6.787, 14.975], [7.806, 1.268, 14.479], [0.95, 2.633, 16.465], [7.608, 8.205, 13.724]]}, "structure_after_r2SCAN": {"cell_angstrom": [10.5, 10.5, 29.0], "elements": "O O O O O O O O O O Si O O Si O Si O Si Si Si O O Si O Si Si O O O O O O O O O Si Si Si Si O O O O Si Si Si Si O O O O O O Si O Si Si Si O Si Si O O O Si O O O O O O O Hf O O Hf O O O Hf Hf O Hf O Hf Hf Hf Hf O Hf O O Hf O O O Hf Hf Hf O O O O O O O O O O O O Hf Hf O Hf Hf O O O Hf O O Hf O O O O O Hf O O O O O O Hf O O Hf O O O O Hf O O O O Y Y Y O O O O Y W W Y O Y O O O O O O", "tags": "00000010100110011001011100111000000101111111001101010010101110101011111111121122221111221121212211222221111222121122121111112121212212212211222211111111111111111111111", "positions_angstrom": [[5.554, 1.892, 6.027], [6.562, 4.452, 5.519], [10.26, 9.547, 7.464], [0.335, 1.472, 8.583], [4.855, 10.169, 7.391], [3.696, 0.195, 5.051], [2.971, 1.248, 12.127], [0.95, 10.071, 5.138], [7.602, 5.874, 12.442], [6.982, 8.707, 7.492], [5.445, 3.518, 6.321], [2.58, 5.394, 12.368], [7.252, 1.01, 11.182], [2.313, 3.588, 5.955], [0.058, 5.784, 7.73], [3.535, 7.334, 9.447], [1.911, 0.828, 14.374], [0.138, 5.9, 6.115], [1.889, 1.726, 8.187], [4.542, 8.591, 11.987], [4.656, 7.613, 8.297], [2.058, 7.232, 8.774], [3.454, 4.808, 13.676], [7.696, 3.297, 9.641], [2.177, 0.62, 5.511], [10.296, 10.442, 8.793], [10.119, 9.674, 14.581], [5.032, 1.598, 10.393], [7.512, 3.467, 13.272], [8.821, 9.131, 5.434], [3.919, 3.954, 5.863], [5.776, 3.847, 7.911], [0.394, 7.495, 5.766], [2.238, 0.575, 7.119], [6.264, 9.827, 5.251], [5.888, 0.285, 10.804], [7.304, 8.705, 5.879], [3.507, 1.932, 10.784], [0.81, 6.215, 9.097], [5.073, 4.88, 13.375], [8.806, 0.665, 9.267], [6.475, 5.596, 9.919], [3.592, 8.443, 10.646], [2.752, 4.943, 10.844], [7.601, 5.665, 5.961], [6.919, 4.729, 8.715], [8.343, 1.856, 10.294], [3.657, 8.349, 13.298], [7.612, 5.646, 7.584], [3.823, 5.904, 10.119], [9.173, 5.46, 5.515], [0.01, 8.28, 12.396], [2.057, 3.175, 7.502], [10.387, 9.056, 5.922], [0.113, 9.498, 10.058], [5.102, 0.3, 5.907], [7.386, 7.436, 12.127], [5.566, 8.991, 8.257], [1.416, 4.936, 9.931], [3.149, 1.671, 13.735], [8.867, 2.545, 13.227], [7.103, 7.134, 5.424], [5.783, 7.59, 11.88], [1.957, 2.213, 5.088], [9.915, 8.26, 10.915], [1.336, 4.87, 5.605], [5.935, 9.647, 9.669], [8.27, 8.201, 10.978], [3.558, 3.541, 10.874], [10.258, 6.92, 10.059], [2.662, 1.437, 9.526], [9.245, 2.296, 11.603], [3.913, 1.13, 19.318], [7.488, 2.238, 17.787], [7.408, 7.548, 17.96], [2.151, 7.822, 21.876], [9.179, 7.465, 19.761], [7.45, 4.727, 17.773], [9.151, 6.456, 23.352], [10.901, 5.157, 22.981], [5.653, 2.573, 21.879], [5.653, 6.453, 23.348], [10.941, 0.882, 19.254], [7.531, 10.112, 17.738], [1.976, 8.771, 17.75], [5.849, 8.818, 17.87], [7.399, 10.406, 22.978], [7.404, 5.16, 22.979], [8.836, 5.946, 14.909], [7.359, 6.157, 19.324], [7.4, 8.933, 21.586], [9.198, 10.291, 19.622], [2.15, 2.571, 21.88], [9.255, 3.53, 16.304], [2.15, 9.262, 23.401], [9.149, 1.204, 23.355], [5.542, 3.657, 17.845], [11.025, 6.167, 19.231], [10.899, 10.407, 22.979], [3.902, 3.682, 21.594], [10.901, 3.683, 21.593], [9.148, 9.262, 23.398], [5.654, 4.013, 23.405], [2.157, 7.588, 19.654], [2.206, 5.042, 19.532], [5.695, 2.35, 19.697], [5.636, 7.551, 19.754], [5.648, 1.204, 23.351], [10.901, 8.933, 21.589], [3.901, 8.934, 21.589], [2.359, 10.359, 18.986], [9.15, 7.821, 21.874], [2.176, 3.637, 17.845], [0.705, 5.062, 17.497], [5.65, 7.821, 21.874], [3.902, 5.157, 22.981], [2.125, 2.312, 19.669], [2.152, 6.452, 23.349], [9.286, 4.88, 19.304], [7.386, 0.88, 19.318], [5.997, 6.397, 15.612], [5.211, 10.07, 12.071], [7.001, 4.995, 14.836], [10.85, 7.617, 17.808], [9.152, 4.014, 23.405], [5.464, 10.328, 19.174], [10.898, 6.404, 21.393], [9.003, 2.332, 19.736], [9.151, 2.57, 21.88], [3.989, 2.248, 17.685], [2.15, 4.011, 23.408], [3.894, 1.155, 21.394], [10.768, 10.154, 17.573], [3.901, 6.406, 21.394], [10.897, 1.155, 21.395], [3.9, 6.239, 19.234], [5.651, 9.261, 23.402], [7.398, 1.155, 21.394], [9.152, 8.81, 18.147], [3.955, 7.736, 17.718], [2.148, 1.202, 23.353], [7.403, 6.405, 21.391], [7.404, 3.684, 21.591], [3.9, 10.408, 22.979], [6.157, 3.399, 15.889], [5.457, 9.505, 16.071], [10.222, 3.158, 13.893], [10.609, 2.341, 17.94], [4.189, 7.535, 15.364], [6.32, 4.344, 11.619], [10.617, 1.559, 15.498], [5.614, 5.06, 19.409], [8.759, 8.331, 16.171], [2.914, 5.693, 14.899], [2.383, 8.825, 15.852], [0.428, 4.95, 15.219], [8.922, 3.477, 18.063], [9.371, 7.977, 14.578], [6.385, 1.082, 15.307], [2.955, 3.273, 13.751], [1.603, 9.134, 13.798], [4.622, 1.303, 14.246], [3.876, 4.833, 17.623], [11.025, 7.186, 14.657], [8.452, 1.342, 14.291], [1.599, 3.13, 16.035], [7.829, 8.221, 13.519]]}, "run_times": ["melt and quench of 2 cells with the learned potential PET-MAD, 64 runs (167 atoms): 2,083 to 6,681 s each on 4 vCPUs (AMD EPYC, Intel Xeon).", "r²SCAN relaxation, 128 runs (167 atoms): 107 to 625 s each on 16 vCPUs (AMD EPYC, Intel Xeon).", "HSE06 single point, 4 runs (167 atoms): 434 to 575 s each on 16 vCPUs (AMD EPYC)."]}